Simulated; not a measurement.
{"title": "On fluorinated α-Al₂O₃(0001), with 15.3 F per nm², In(CH₃)₃ hands one CH₃ to one Al atom, and leaves with one of the surface's halogen atoms", "sort": "barrier of a ligand exchange", "process": "A model of a step in thermal atomic layer etching. Materials and reagents are varied systematically, so this pair needn't be a known or workable etch.", "equation": "F* + In(CH₃)₃ → CH₃* + InF(CH₃)₂", "notation": "A star marks what is bound to the surface. Each gas is the one written molecule, though some would condense or form dimers, as those of Al and Ga do strongly.", "surface": "fluorinated α-Al₂O₃(0001), with 15.3 F per nm². The reacting atom is one of the top Al atoms, chosen for its bonds to F. It starts with 3 O and 3 F as neighbours, of which no F is terminal. Only paths that hand the ligand to that atom were searched.", "series": [{"series": "On fluorides and fluorinated surfaces, In(CH₃)₃ hands one CH₃ to a metal atom, and leaves with one of the surface's halogen atoms", "what_changes": "the surface", "here": "fluorinated α-Al₂O₃(0001), with 15.3 F per nm²"}, {"series": "On surfaces of Al₂O₃ that end in a halide, In(CH₃)₃ hands one CH₃ to a metal atom, and leaves with one of the surface's halogen atoms", "what_changes": "the face or the site", "here": "fluorinated α-Al₂O₃(0001), with 15.3 F per nm²"}, {"series": "On fluorinated α-Al₂O₃(0001), with 15.3 F per nm², a reagent hands one CH₃ to one Al atom, and leaves with one of the surface's halogen atoms", "what_changes": "the reagent", "here": "In(CH₃)₃"}, {"series": "On fluorinated α-Al₂O₃(0001), with 15.3 F per nm², M(CH₃)₃ hands one CH₃ to one Al atom, and leaves with one of the surface's halogen atoms", "what_changes": "the central atom M", "here": "In"}], "method": {"slab": "The slab was cut from the bulk crystal, with 4 Al–O₃–Al layers, of which the lowest is held. Each outer Al and its three O were replaced by three F. Its back has the same ending, which is held too. For this record DFT relaxed all but the 28 held atoms of the slab's 126 (Al₄₂O₄₂F₄₂), in a periodic cell of 12.58 by 12.58 Å at 120° (1.37 nm²) that is 22.5 Å high.", "dft": "Plane-wave PAW DFT, with a cutoff of 570 eV (around which the plane waves fade out), the Γ point alone, Gaussian smearing of 0.02 eV and a dipole correction. Each gas is one molecule in a box, at the same cutoff. Structures were converged on r²SCAN+rVV10's own forces, to 0.03 eV/Å unless a doubt says otherwise, by our optimiser, in which a learned potential only chooses the next point. Each energy is then a single point with a search for lower electronic states, magnetic ones included. The values in HSE06-D3(BJ), rev-vdW-DF2, RPBE and ωB97M-V are such single points on r²SCAN+rVV10's structures, and not those methods' own minima or saddles. RPBE has no dispersion term, so can put a state that dispersion binds, as it does a large adsorbed molecule, far too high.", "search": "Paths were searched with the potential PET-MAD (PET-MAD-S 1.6, learned from r²SCAN without spin), with D3(BJ) added. From 48 choices of reacting atoms it relaxed 256 poses with the bonds half made, tried to climb from 43 of them to saddles, and drove the bonds from 20 other starts, and found 27 paths, repeats included. The choices were of these sorts: In goes to a bridging F of the same Al atom; In goes to a bridging F that isn't bonded to that Al atom. 3 of the lowest paths were then tried in DFT. The record gives one that runs downhill from the gas if there is one, and otherwise the lowest, preferring those without side reactions. Each saddle has a negative curvature in DFT, and was followed down on both sides. A lower path, or another reaction altogether, may exist. Any barrier between the gas and the path's start wasn't searched for in DFT. Where a path's products lie above its saddle, it was ranked mostly by their energy in the potential. The potential also searched for deeper bound states, from about 30 starts in which the ligand had already passed. By the potential, none was deep enough for its rise to the products to exceed the path's largest.", "zero_point_terms": "They are harmonic, from the vibrations of 15 atoms at and around the reacting bonds, with all the others held. None is given for a value whose free molecule isn't wholly among those atoms.", "warnings": "The optimiser's points go through the program's interface for dynamics, which can warn of a trajectory's energy whenever the search jumps to an unrelated structure. A real change of electronic state at a given structure shows against its single point, and is then listed as a doubt."}, "known_errors": ["This sort missed our check against the temperatures at which chlorosilanes begin to exchange Cl for F on fluoride powders, which tests only an order. Over 14 cases, the path's highest point over the free reagent in r²SCAN+rVV10 put 16 of 22 like pairs (73%) in the measured order, where the mark was 75% and chance gives 50%. No other reagent or sort of surface was tested. Si(CH₃)₄, which doesn't react, lay above SiCl₄ on 5 of the 5 fluorides that have both values, where the mark was 5 of 6. No single step's measured barrier was found.", "A search with twice the effort and another seed led DFT to a highest saddle or a product over 0.1 eV lower in 8 of 28 repeated cases (by up to 1.19 eV), and to another sort of outcome in 3. On bare oxides alone, it found a lower one in 4 of 7. A finer k-mesh changed 14 cases' energies by 0.003 eV on average (0.4% of their mean size), and by at most 0.01.", "Molecules and crystals passed our check of the changes between like cases, against measured or tabulated enthalpies, which include the vibrations that these energies lack. r²SCAN+rVV10's mean errors, with their shares of the enthalpies' mean size, were 0.17 eV (5%) for 19 sublimations of halides, 0.10 eV (9%) for 13 gaseous dimers and adducts, 0.31 eV (33%) for 9 gas reactions that each exchange two to four F for Cl (half of it from InF₃ alone) and 0.33 eV (35%) for 4 reactions that form gaseous acetylacetonates. In the first two groups its values mostly lie above the enthalpies. On r²SCAN+rVV10's structures the four shares were 4, 8, 50 and 52% in HSE06-D3(BJ); 11, 10, 39 and 46% in rev-vdW-DF2; 43, 42, 41 and 53% in RPBE; 4, 5, 35 and 24% in ωB97M-V.", "Energies are electronic ones, extrapolated to no smearing, with no zero-point, thermal or entropy terms and no spin–orbit coupling. They hold for this slab and coverage, and the slab's size wasn't varied for this case."], "doubts": ["Its metal atoms are sixfold, under a closed layer of bridging F, so it's probably far less reactive than a rough fluorinated surface."], "reacting_bonds": {"site_and_mechanism": "In goes to a bridging F of the same Al atom", "bonds_to_form": ["C136–Al104", "In127–F120"], "bonds_to_break": ["In127–C136"], "bonds_free_to_break_or_stay": ["F120–Al104"]}, "outcome": "One saddle was found on the path. The step's largest rise is from the path's start to the products apart.", "values": [{"quantity": "barrier", "definition": "The energy of the saddle less that of the path's start.", "eV": {"r²SCAN+rVV10": 1.34, "HSE06-D3(BJ)": 1.47, "rev-vdW-DF2": 1.37, "RPBE": 1.78, "ωB97M-V": 1.35}, "agreement": "The slab's 4 methods with dispersion span 0.13 eV, or 10% of r²SCAN+rVV10's value.", "zero_point_term_to_add_eV": {"r²SCAN+rVV10": -0.01}}, {"quantity": "saddle's energy from the gas", "definition": "The energy of the saddle less that of the reactants apart. It's negative where the saddle lies below the gas's level.", "eV": {"r²SCAN+rVV10": 0.89, "HSE06-D3(BJ)": 0.92, "rev-vdW-DF2": 1.01, "RPBE": 2.04, "ωB97M-V": 0.89}, "agreement": "The slab's 4 methods with dispersion agree on the sign, and span 0.12 eV, or 13% of r²SCAN+rVV10's value. RPBE, without dispersion, has the same sign as r²SCAN+rVV10."}, {"quantity": "reverse barrier", "definition": "The energy of the saddle less that of the path's end.", "eV": {"r²SCAN+rVV10": 0.6, "HSE06-D3(BJ)": 0.56, "rev-vdW-DF2": 0.76, "RPBE": 1.08, "ωB97M-V": 0.63}, "agreement": "The slab's 4 methods with dispersion span 0.20 eV, or 33% of r²SCAN+rVV10's value.", "zero_point_term_to_add_eV": {"r²SCAN+rVV10": 0.0}}, {"quantity": "largest rise", "definition": "Each method's own largest rise from one state to a later one, between the reactants and the products, among the states that it calculated. In r²SCAN+rVV10 it's from the path's start to the products apart.", "eV": {"r²SCAN+rVV10": 2.09, "HSE06-D3(BJ)": 2.13, "rev-vdW-DF2": 1.89, "RPBE": 2.04, "ωB97M-V": 2.12}, "agreement": "The slab's 4 methods with dispersion span 0.24 eV, or 11% of r²SCAN+rVV10's value."}, {"quantity": "adsorption energy", "definition": "The energy of the path's start less that of the reactants apart. It's negative where the gas binds, before it reacts. Only places near the reacting sites were searched.", "eV": {"r²SCAN+rVV10": -0.45, "HSE06-D3(BJ)": -0.55, "rev-vdW-DF2": -0.36, "RPBE": 0.26, "ωB97M-V": -0.46}, "agreement": "The slab's 4 methods with dispersion agree on the sign, and span 0.19 eV, or 42% of r²SCAN+rVV10's value. RPBE, without dispersion, has the opposite sign to r²SCAN+rVV10."}, {"quantity": "reaction energy", "definition": "The energy of the products apart less that of the reactants apart. It's negative where the step releases energy. The surface after was relaxed from this path's end, and may not be in its lowest form.", "eV": {"r²SCAN+rVV10": 1.64, "HSE06-D3(BJ)": 1.58, "rev-vdW-DF2": 1.53, "RPBE": 1.7, "ωB97M-V": 1.65}, "agreement": "The slab's 4 methods with dispersion agree on the sign, and span 0.12 eV, or 7% of r²SCAN+rVV10's value. RPBE, without dispersion, has the same sign as r²SCAN+rVV10."}, {"quantity": "reaction energy before anything leaves", "definition": "The energy of the path's end less that of the reactants apart.", "eV": {"r²SCAN+rVV10": 0.29, "HSE06-D3(BJ)": 0.36, "rev-vdW-DF2": 0.25, "RPBE": 0.96, "ωB97M-V": 0.25}, "agreement": "The slab's 4 methods with dispersion agree on the sign, and span 0.11 eV, or 38% of r²SCAN+rVV10's value. RPBE, without dispersion, has the same sign as r²SCAN+rVV10."}, {"quantity": "desorption energy of what leaves", "definition": "The energy of the products apart less that of the path's end. It includes the surface's relaxation afterwards, and no barrier to it was searched for.", "eV": {"r²SCAN+rVV10": 1.35, "HSE06-D3(BJ)": 1.22, "rev-vdW-DF2": 1.28, "RPBE": 0.74, "ωB97M-V": 1.4}, "agreement": "The slab's 4 methods with dispersion agree on the sign, and span 0.18 eV, or 13% of r²SCAN+rVV10's value. RPBE, without dispersion, has the same sign as r²SCAN+rVV10."}], "rate_constants": {"about": "log₁₀ of rates in s⁻¹ over one saddle at one site, by harmonic transition-state theory. Each takes its method's energies, and r²SCAN+rVV10's quantum vibrations of the atoms that the zero-point terms cover, with those under 50 cm⁻¹ raised to that. The spread is that of the methods with dispersion. It isn't the whole error, since tunnelling, other paths, anharmonic motion and the other atoms' entropy are left out. None is given where a barrier is too low for the theory, or from a molecule that the method binds by under 3kT. They haven't been checked against measurements, and aren't rates of growth or etching.", "tables": [{"of": "From the path's start over the saddle. The molecule can desorb instead, so this doesn't rank gases by how readily they react. The products lie above this saddle, so the whole step can be far slower.", "rates": [{"celsius": 150, "log10_per_second": {"r²SCAN+rVV10": -3.6, "HSE06-D3(BJ)": -5.1, "rev-vdW-DF2": -3.9, "RPBE": null, "ωB97M-V": -3.8}, "spread_in_decades": 1.5}, {"celsius": 250, "log10_per_second": {"r²SCAN+rVV10": -0.6, "HSE06-D3(BJ)": -1.8, "rev-vdW-DF2": -0.8, "RPBE": null, "ωB97M-V": -0.7}, "spread_in_decades": 1.2}, {"celsius": 350, "log10_per_second": {"r²SCAN+rVV10": 1.5, "HSE06-D3(BJ)": 0.5, "rev-vdW-DF2": 1.3, "RPBE": null, "ωB97M-V": 1.4}, "spread_in_decades": 1.0}]}, {"of": "Backwards from the path's end over the saddle. The molecule can desorb instead, so this doesn't rank gases by how readily they react.", "rates": [{"celsius": 150, "log10_per_second": {"r²SCAN+rVV10": 4.9, "HSE06-D3(BJ)": 5.3, "rev-vdW-DF2": 2.9, "RPBE": -0.9, "ωB97M-V": 4.4}, "spread_in_decades": 2.4}, {"celsius": 250, "log10_per_second": {"r²SCAN+rVV10": 6.2, "HSE06-D3(BJ)": 6.6, "rev-vdW-DF2": 4.6, "RPBE": 1.6, "ωB97M-V": 5.8}, "spread_in_decades": 2.0}, {"celsius": 350, "log10_per_second": {"r²SCAN+rVV10": 7.1, "HSE06-D3(BJ)": 7.4, "rev-vdW-DF2": 5.8, "RPBE": 3.2, "ωB97M-V": 6.8}, "spread_in_decades": 1.6}]}]}, "states": {"about": "All of these are r²SCAN+rVV10's, unless a key names another method. An atom's number is its place in the cell, and a bonded neighbour is any atom within about 1.3 times the sum of the covalent radii, which at a saddle can be a mere contact. Energies count from the surface before the step, with any arriving gas far away. An imaginary wavenumber is from DFT's curvature along a direction that the optimiser's model gave, so its size is a lower limit. Stiff vibrations are the harmonic ones above 1300 cm⁻¹, of the atoms around the reacting bonds alone. A slab's gap and edges are those of the whole thin slab at its k-points, surface states and underside included, so they aren't the material's own. Where a molecule has no bound empty level, its LUMO is a state of its box. The dipole is the whole cell's, and is positive where its positive end is on top.", "in_order": [{"state": "the surface before the step", "is": "a minimum", "lengths_Å": {"F120–Al104": 1.76}, "bonded_neighbours_Å": {"Al104": "F113 1.76, F116 1.76, F120 1.76, O79 1.92, O74 1.92, O73 1.92", "F120": "Al104 1.76, Al92 1.84"}, "bader_charges_e": {"Al104": 2.62, "F120": -0.89}, "gap_eV": {"r²SCAN+rVV10": 7.71, "HSE06-D3(BJ)": 8.7}, "band_edges_from_the_vacuum_eV": {"r²SCAN+rVV10": {"highest_filled": -9.32, "lowest_empty": -1.61}, "HSE06-D3(BJ)": {"highest_filled": -10.19, "lowest_empty": -1.5}}, "dipole_e_Å": -0.04}, {"state": "the arriving gas", "is": "a molecule of InC₃H₉", "lengths_Å": {"In127–C136": 2.17}, "stiff_vibrations_per_cm": [1451, 1453, 3031, 3106, 3127], "bonded_neighbours_Å": {"In127": "C128 2.17, C132 2.17, C136 2.17", "C136": "H139 1.09, H137 1.09, H138 1.09, In127 2.17"}, "bader_charges_e": {"In127": 1.23, "C136": -0.38}, "homo_lumo_gap_eV": {"r²SCAN+rVV10": 4.75, "HSE06-D3(BJ)": 5.39}}, {"state": "the path's start", "is": "a minimum", "energy_eV": -0.45, "lengths_Å": {"C136–Al104": 3.91, "In127–F120": 2.97, "In127–C136": 2.17, "F120–Al104": 1.77}, "stiff_vibrations_per_cm": [1451, 1454, 3030, 3102, 3129], "bonded_neighbours_Å": {"Al104": "F116 1.75, F113 1.76, F120 1.77, O74 1.92, O73 1.92, O79 1.92", "F120": "Al104 1.77, Al92 1.87", "In127": "C132 2.17, C128 2.17, C136 2.17", "C136": "H138 1.09, H139 1.09, H137 1.09, In127 2.17"}, "bader_charges_e": {"Al104": 2.62, "F120": -0.9, "In127": 1.25, "C136": -0.38, "sum over the atoms from the gas": 0.03}, "gap_eV": {"r²SCAN+rVV10": 4.28, "HSE06-D3(BJ)": 4.93}, "dipole_e_Å": -0.11}, {"state": "the saddle", "is": "a saddle", "energy_eV": 0.89, "lengths_Å": {"C136–Al104": 2.22, "In127–F120": 2.41, "In127–C136": 2.36, "F120–Al104": 1.78}, "angles_deg": {"In127–C136–Al104": 89, "F120–Al104–C136": 95, "C136–In127–F120": 76, "Al104–F120–In127": 99}, "imaginary_wavenumber_per_cm": 82, "stiff_vibrations_per_cm": [1460, 1468, 2989, 3034, 3071], "bonded_neighbours_Å": {"Al104": "F113 1.72, F116 1.73, F120 1.78, O74 2.16, C136 2.22", "F120": "Al104 1.78, Al92 1.92, In127 2.41", "In127": "C132 2.13, C128 2.13, C136 2.36, F120 2.41", "C136": "H138 1.09, H139 1.10, H137 1.10, Al104 2.22, In127 2.36"}, "bader_charges_e": {"Al104": 2.6, "F120": -0.91, "In127": 1.34, "C136": -0.67}, "gap_eV": {"r²SCAN+rVV10": 5.81, "HSE06-D3(BJ)": 6.43}, "dipole_e_Å": 0.86, "other_bonds_since_the_reactants": "O73–Al104 and O79–Al104 parted"}, {"state": "the path's end", "is": "a minimum", "energy_eV": 0.29, "lengths_Å": {"C136–Al104": 1.94, "In127–F120": 2.6, "In127–C136": 3.18, "F120–Al104": 1.75}, "stiff_vibrations_per_cm": [1447, 1458, 3005, 3063, 3095], "bonded_neighbours_Å": {"Al104": "F113 1.70, F116 1.70, F120 1.75, C136 1.94", "F120": "Al104 1.75, Al92 2.00, In127 2.60", "In127": "C128 2.11, C132 2.12, F107 2.31, F120 2.60", "C136": "H137 1.09, H138 1.10, H139 1.10, Al104 1.94"}, "bader_charges_e": {"Al104": 2.56, "F120": -0.91, "In127": 1.38, "C136": -0.77}, "gap_eV": {"r²SCAN+rVV10": 5.19, "HSE06-D3(BJ)": 6.3}, "dipole_e_Å": 1.51, "other_bonds_since_the_reactants": "F107–In127 formed, and O73–Al104, O74–Al104 and O79–Al104 parted"}, {"state": "the surface after the step", "is": "a minimum", "lengths_Å": {"C136–Al104": 2.03}, "stiff_vibrations_per_cm": [1337, 1465, 1483, 3012, 3133, 3196], "bonded_neighbours_Å": {"Al104": "F116 1.77, F113 1.79, O79 1.92, O73 1.93, O74 1.99, C136 2.03", "C136": "H137 1.08, H138 1.09, H139 1.10, Al104 2.03, Al92 2.24"}, "bader_charges_e": {"Al104": 2.58, "C136": -0.9}, "gap_eV": {"r²SCAN+rVV10": 7.04, "HSE06-D3(BJ)": 7.83}, "band_edges_from_the_vacuum_eV": {"r²SCAN+rVV10": {"highest_filled": -8.42, "lowest_empty": -1.37}, "HSE06-D3(BJ)": {"highest_filled": -9.08, "lowest_empty": -1.25}}, "dipole_e_Å": 0.14, "other_bonds_since_the_reactants": "Al92–C136 formed"}, {"state": "the leaving gas", "is": "a molecule of InC₂H₆F", "lengths_Å": {"In127–F120": 1.99}, "bonded_neighbours_Å": {"F120": "In127 1.99", "In127": "F120 1.99, C132 2.13, C128 2.13"}, "bader_charges_e": {"F120": -0.77, "In127": 1.41}, "homo_lumo_gap_eV": {"r²SCAN+rVV10": 5.31, "HSE06-D3(BJ)": 6.0}}]}, "structures": {"about": "Positions in Å of the reacting groups and the atoms that hold them, with the vacuum along +z. The minima and saddles are r²SCAN+rVV10's. The slab is periodic in its plane, so two bonded atoms may be printed a cell apart.", "the path's start": "O73 1.11 0.96 10.25; O74 0.28 -1.44 10.24; O79 -1.38 0.48 10.24; Al92 -1.80 2.08 11.14; Al104 0.00 -0.01 11.48; F107 -1.92 3.50 12.31; F113 1.51 -0.31 12.31; F116 -1.04 -1.16 12.30; F120 -0.49 1.46 12.33; In127 -1.16 1.76 15.20; C128 -3.26 2.30 15.26; H129 -3.90 1.46 14.97; H130 -3.53 2.59 16.28; H131 -3.46 3.15 14.61; C132 0.38 3.29 15.28; H133 1.21 3.03 14.63; H134 0.00 4.27 15.00; H135 0.76 3.35 16.30; C136 -0.57 -0.33 15.33; H137 -0.42 -0.58 16.39; H138 -1.33 -0.99 14.93; H139 0.38 -0.52 14.82", "the saddle": "O73 1.16 0.99 10.24; O74 0.29 -1.44 10.38; O79 -1.43 0.49 10.22; Al92 -1.78 2.04 11.06; Al104 0.05 -0.21 12.14; F107 -1.89 3.47 12.31; F113 1.75 -0.39 12.30; F116 -1.34 -1.24 12.24; F120 -0.42 1.50 12.29; In127 -0.43 1.69 14.70; C128 -2.50 1.69 15.21; H129 -2.96 0.77 14.86; H130 -2.60 1.76 16.30; H131 -2.99 2.54 14.75; C132 1.42 2.68 15.10; H133 2.25 2.05 14.77; H134 1.46 3.63 14.57; H135 1.50 2.87 16.17; C136 0.10 -0.58 14.33; H137 0.92 -0.39 15.04; H138 -0.79 -0.89 14.88; H139 0.45 -1.53 13.91", "the path's end": "O73 1.16 1.01 10.21; O74 0.29 -1.52 10.19; O79 -1.45 0.48 10.19; Al92 -1.76 1.98 11.01; Al104 0.01 -0.06 13.08; F107 -1.87 3.55 12.44; F113 1.54 -0.36 12.42; F116 -1.10 -1.15 12.39; F120 -0.50 1.52 12.51; In127 -1.40 2.80 14.58; C128 -3.35 2.16 15.09; H129 -3.48 1.13 14.79; H130 -3.49 2.27 16.16; H131 -4.06 2.79 14.55; C132 0.52 3.56 15.03; H133 1.25 3.08 14.38; H134 0.55 4.63 14.86; H135 0.74 3.33 16.08; C136 -0.05 -0.05 15.01; H137 0.65 0.65 15.48; H138 -1.04 0.11 15.45; H139 0.25 -1.05 15.34"}, "run_times": ["search for a molecule's low forms with the learned potential OrbMol-v2, 2 runs (10 to 13 atoms): 16 to 18 s each on 8 vCPUs (AMD EPYC).", "search for the step's paths with the learned potential PET-MAD and D3(BJ) (139 atoms): 7,374 s on 16 vCPUs (AMD EPYC).", "r²SCAN+rVV10 relaxation, with the learned potential PET-MAD choosing the steps, 6 runs (126 to 139 atoms): 30 to 206 s each on 16 vCPUs (AMD EPYC, Intel Xeon).", "r²SCAN+rVV10 single point, with a search for lower electronic states, 9 runs (126 to 139 atoms): 41 to 102 s each on 16 vCPUs (AMD EPYC, Intel Xeon, Intel Xeon 6975P-C).", "r²SCAN+rVV10 relaxation of a molecule in the DFT code, with the learned potential PET-MAD choosing the steps, 3 runs (10 to 13 atoms): 26 to 85 s each on 8 vCPUs (AMD EPYC, Intel Xeon).", "r²SCAN+rVV10 single point of a molecule in the DFT code, with a search for lower electronic states, 5 runs (10 to 13 atoms): 39 to 103 s each on 8 vCPUs (AMD EPYC, Intel Xeon).", "r²SCAN+rVV10 search for saddles and their ends in the DFT code, with the learned potential PET-MAD choosing the steps (139 atoms): 756 s on 16 vCPUs (AMD EPYC).", "rev-vdW-DF2 single point of a molecule in the DFT code, with a search for lower electronic states, 4 runs (10 to 13 atoms): 19 to 43 s each on 8 vCPUs (AMD EPYC).", "RPBE single point of a molecule in the DFT code, with a search for lower electronic states, 4 runs (10 to 13 atoms): 10 to 28 s each on 8 vCPUs (AMD EPYC).", "HSE06-D3(BJ) single point of a molecule in the DFT code, with a search for lower electronic states, 3 runs (10 to 13 atoms): 25 to 63 s each on 8 vCPUs (AMD EPYC).", "ωB97M-V single point of a molecule in the DFT code, with a search for lower electronic states, 2 runs (10 to 13 atoms): 60 to 87 s each on 8 vCPUs (AMD EPYC).", "rev-vdW-DF2 single point, with a search for lower electronic states, 3 runs (126 to 129 atoms): 29 to 68 s each on 16 vCPUs (AMD EPYC).", "RPBE single point, with a search for lower electronic states, 3 runs (126 to 129 atoms): 22 to 38 s each on 16 vCPUs (AMD EPYC).", "HSE06-D3(BJ) single point, with a search for lower electronic states, 3 runs (126 to 129 atoms): 12 to 16 s each on one H200.", "ωB97M-V single point, with a search for lower electronic states (126 atoms): 22 s on one H100.", "rev-vdW-DF2 single points on 4 structures in the DFT code, with a search for lower electronic states (139 atoms): 438 s on 16 vCPUs (Intel Xeon).", "RPBE single points on 4 structures in the DFT code, with a search for lower electronic states (139 atoms): 326 s on 16 vCPUs (Intel Xeon).", "HSE06-D3(BJ) single points on 4 structures in the DFT code, with a search for lower electronic states (139 atoms): 75 s on one H100.", "ωB97M-V single points on 4 structures in the DFT code, with a search for lower electronic states (139 atoms): 116 s on one H100.", "r²SCAN+rVV10 force constants by finite differences in the DFT code, 5 runs (126 to 139 atoms): 463 to 1,949 s each on 16 vCPUs (AMD EPYC, Intel Xeon).", "r²SCAN+rVV10 force constants by finite differences in the DFT code, 2 runs (10 to 13 atoms): 94 to 624 s each on 8 vCPUs (AMD EPYC, Intel Xeon).", "search for bound states with the learned potential PET-MAD and D3(BJ) (139 atoms): 365 s on 16 vCPUs (AMD EPYC).", "ωB97M-V single point, with a search for lower electronic states, 2 runs (126 to 129 atoms): 25 to 27 s each on one H200.", "search for low forms with the learned potential PET-MAD and D3(BJ) (129 atoms): 1,367 s on 16 vCPUs (AMD EPYC).", "r²SCAN+rVV10 relaxation of a molecule in the DFT code, with the learned potential OrbMol-v2 choosing the steps, 2 runs (10 to 13 atoms): 21 to 29 s each on 16 vCPUs (AMD EPYC).", "HSE06-D3(BJ) single point of a molecule in the DFT code, with a search for lower electronic states (13 atoms): 15 s on one H200.", "ωB97M-V single point of a molecule in the DFT code, with a search for lower electronic states, 2 runs (10 to 13 atoms): 16 to 29 s each on one H200.", "a run of the DFT code that needed more memory (10 atoms): 86 s on 8 vCPUs (AMD EPYC)."]}